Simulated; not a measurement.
{"formula": "AgTe2Se4", "space_group": "P-1", "property": "Bader charges", "method": {"name": "r²SCAN+rVV10, with Bader's analysis of the density", "program": "our DFT code", "known_error": "In our tests on over 100 crystals, our DFT code's and VASP's mean charges of an element differed by 0.01 e in the median, and by about 0.3 e at most, in perchlorates, where our DFT code's match a calculation with all the electrons."}, "notes": ["Sites are numbered by element in the order of the structure's list, and are given only where an element's atoms differ by 0.05 e or more.", "A Bader charge is not an oxidation state: in a salt it's usually smaller, and in an alloy it also counts how the atoms share the space.", "Our own script averages the atoms' charges, and gives any maximum of the density on a bond between two like atoms of a non-metal or metalloid to those atoms.", "Electrons between the atoms, as in an electride, count as an atom's unless the density has a maximum there.", "The values leave out spin–orbit coupling."], "structure": {"cell": {"a": 4.094, "b": 6.833, "c": 7.122, "alpha": 71.03, "beta": 84.17, "gamma": 88.77}, "sites": [["Ag", "1a", 0, 0, 0], ["Te", "1e", 0.5, 0.5, 0], ["Te", "1g", 0, 0.5, 0.5], ["Se", "2i", 0.0303, 0.7393, 0.7496], ["Se", "2i", 0.4412, 0.7758, 0.2198]], "relaxed_in": "r²SCAN+rVV10", "starting_structure": "a calculated one from the Alexandria database"}, "values": {"mean_charges_e": {"Ag": 0.37, "Te": 0.72, "Se": -0.45}, "charges_of_unlike_sites_e": {"Te1": 0.88, "Te2": 0.56}, "mean_basin_volumes_Å3": {"Ag": 18.9, "Te": 24.9, "Se": 29.6}}, "ground_state": {"method": "r²SCAN+rVV10", "program": "our DFT code", "energy_above_hull_meV_per_atom": 65, "magnetic_order": "none"}, "run_times": {"this_property": ["Our DFT code, r²SCAN+rVV10 single point with Bader charges (7 atoms, 480 k-points): 23 s on 16 vCPUs (AMD EPYC)."]}}